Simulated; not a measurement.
{"formula": "Sr3Si5", "space_group": "Fdd2", "property": "relaxed structure and formation energy", "method": {"name": "r²SCAN", "program": "dft", "known_error": "On alloys and other crystals with few anions or none in our tests, it missed measured formation enthalpies by 0.05 eV per atom and volumes by 1.5% on average. Its competing phases and elements may have used any of our builds. Put on one zero, their energies agreed within 0.13 meV per atom in nine of ten, but about one magnetic run in fifty ended in another state."}, "notes": ["A learned potential took the relaxation's first steps, and DFT finished it. No distortion of lower symmetry was looked for, except any that an order of spins or orbitals brings, so the crystal may be unstable against one.", "The hull is built from a list of measured and predicted phases of these elements, in the same method. Most of those were relaxed by a learned potential and then loosely by DFT, which in a few left the potential's cell as it was.", "A label such as Sr1 counts that element's sites, in the structure's order.", "The formation energy is relative to fcc Sr (ferromagnetic in r²SCAN, unlike the real metal; the moments lower that metal by about 8 meV per Sr atom) and diamond Si."], "caution": "Some of these results are doubtful; see the notes after them.", "structure": {"cell": {"a": 6.149, "b": 18.677, "c": 14.27}, "sites": [["Sr", "8a", 0, 0, 0], ["Sr", "16b", 0.0311, 0.1699, 0.5061], ["Si", "8a", 0, 0, 0.5818], ["Si", "16b", 0.0307, 0.1585, 0.0829], ["Si", "16b", 0.0301, 0.1696, 0.9177]], "relaxed_in": "r²SCAN", "before_relaxation": {"source": "a calculated one from the Alexandria database", "space_group": "Fdd2", "cell": {"a": 6.154, "b": 18.678, "c": 14.27}, "sites": [["Sr", "8a", 0, 0, 0], ["Sr", "16b", 0.0292, 0.17, 0.5055], ["Si", "8a", 0, 0, 0.5793], ["Si", "16b", 0.0283, 0.1592, 0.0831], ["Si", "16b", 0.0286, 0.1698, 0.917]]}}, "values": {"formation_energy_eV_per_atom": -0.426, "energy_above_hull_meV_per_atom": 29, "cohesive_energy_eV_per_atom": 4.02, "band_gap_eV": 0.0, "states_at_fermi_level_per_eV_per_atom": 0.18, "unenhanced_sommerfeld_coefficient_mJ_per_K2_per_mol_of_atoms": 0.43, "density_g_per_cm3": 3.27, "volume_Å3_per_atom": 25.61, "magnetic_order": "none", "dimensions_of_bonding": 3, "is_polar": true, "nearest_neighbours_Å": {"Si–Si": 2.36, "Sr–Si": 3.19}, "neighbours": {"Sr1": "10 Si at 3.19 to 3.38 Å", "Sr2": "10 Si at 3.24 to 3.41 Å", "Si1": "2 Si at 2.36 Å (118° apart) and 6 Sr (2 at 3.29, 2 at 3.36 and 2 at 3.38 Å)", "Si2": "2 Si at 2.37 and 2.44 Å (123° apart) and 6 Sr at 3.19 to 3.41 Å", "Si3": "3 Si (1 at 2.36, 1 at 2.37 and 1 at 2.44 Å) and 6 Sr at 3.24 to 3.38 Å"}, "lowest_mixture_of_other_formulas": [{"formula": "SrSi2", "space_group": "P4_132", "share_of_atoms": 0.75, "formation_energy_eV_per_atom": -0.424, "structure_is_from": "the Materials Project"}, {"formula": "SrSi", "space_group": "Cmcm", "share_of_atoms": 0.25, "formation_energy_eV_per_atom": -0.547, "structure_is_from": "the Materials Project"}], "energy_above_that_mixture_meV_per_atom": 29}, "notes_on_the_results": {"notes": ["The states at the Fermi level are averaged over about 0.1 eV. Its bands overlap so little that this average may be what gives it most of them, so they and the Sommerfeld coefficient are only rough.", "Another structure of this formula, one built by analogy with a form of Yb₃Si₅, in space group P-62m, lies 17 meV per atom below the crystal. That structure has a formation energy of −0.443 eV per atom and 25.4 Å³ per atom, and is listed with 8 atoms in its primitive cell. On its own mesh of k-points, that structure's gap is zero in r²SCAN.", "No moments survive from a start with parallel spins.", "It has no gap, as the valence and conduction bands overlap, by at least 0.15 eV.", "Its bands, in r²SCAN, touch or overlap only slightly, and that functional can close a real gap."]}, "run_times": {"relaxation_and_ground_state": ["The learned potential PET-MAD, first guess at the structure, which DFT may not use (16 atoms): 10 s on 4 vCPUs (AMD EPYC).", "r²SCAN single point, 2 runs (16 atoms): 24 s (81 k-points, light settings) and 46 s (24 k-points, spin-polarised) on 4 vCPUs (Intel Xeon).", "r²SCAN single point, 2 runs (16 atoms): 10 s (81 k-points, spin-polarised, light settings) and 14 s (240 k-points) on 16 vCPUs (AMD EPYC).", "r²SCAN relaxation (16 atoms, 96 k-points, 6 steps): 13 s on 16 vCPUs (AMD EPYC).", "r²SCAN single point with band energies, 3 runs (16 atoms, 160 k-points): from 13 s (bands at 25 k-points) to 26 s (bands at 30 k-points) on 16 vCPUs, summing to 61 s.", "Together these used 31 vCPU-minutes."]}}